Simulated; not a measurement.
{"formula": "Ca2RuPdSn4", "space_group": "Amm2", "property": "electric field gradients and quadrupole couplings", "method": {"name": "r²SCAN", "program": "our DFT code", "known_error": "In our tests on 74 crystals, 83 quadrupole couplings of various elements lay typically 10% from the measured ones, and within 25% four times in five, though small ones can be far off."}, "notes": ["The gradients are for atoms at rest. Vzz is the tensor's principal value of largest size. A coupling is the size of eQVzz/h, for the isotope's tabulated quadrupole moment Q (Stone, IAEA, INDC(NDS)-0833, 2021). A site's number counts its element's sites in the structure's order.", "Spin–orbit coupling is left out, which can move the gradients at and beside Sn. In our tests it moved some heavy elements' by next to nothing, and Bi's in Bi₂Se₃ by over half.", "The gradient at Pd is what is left of large parts that cancel. In our repeats of gradients over 0.3 × 10²¹ V/m² that passed our other checks, our DFT code's and VASP's sizes differed by over a quarter at 3 of 36 sites of Pd and 12 of 55 of Pt."], "caution": "Some of these results are doubtful; see the notes after them.", "structure": {"cell": {"a": 7.496, "b": 4.382, "c": 10.991}, "sites": [["Ca", "2a", 0, 0, 0], ["Ca", "2b", 0.5, 0, 0.1339], ["Ru", "2a", 0, 0, 0.2758], ["Pd", "2b", 0.5, 0, 0.8564], ["Sn", "4c", 0.1996, 0, 0.7108], ["Sn", "4c", 0.2947, 0, 0.423]], "relaxed_in": "r²SCAN", "starting_structure": "a calculated one from the Open Quantum Materials Database"}, "values": {"sites": {"Ca1": {"Vzz_1e21_V_per_m2": -3.02, "asymmetry": 0.75, "Vzz_axis": "along c (towards a neighbouring Ru)", "isotope": "43Ca", "quadrupole_coupling_size_MHz": 2.98, "highest_NQR_line_MHz": 0.6}, "Ca2": {"Vzz_1e21_V_per_m2": 1.64, "asymmetry": 0.84, "Vzz_axis": "along a", "isotope": "43Ca", "quadrupole_coupling_size_MHz": 1.62, "highest_NQR_line_MHz": 0.32}, "Ru": {"Vzz_1e21_V_per_m2": -4.42, "asymmetry": 0.58, "isotope": "101Ru", "quadrupole_coupling_size_MHz": 49.2, "highest_NQR_line_MHz": 13.9}, "Pd": {"Vzz_1e21_V_per_m2": 3.37, "asymmetry": 0.71, "isotope": "105Pd", "quadrupole_coupling_size_MHz": 53.8, "highest_NQR_line_MHz": 14.9}, "Sn1": {"Vzz_1e21_V_per_m2": 17.6, "asymmetry": 0.63}, "Sn2": {"Vzz_1e21_V_per_m2": 12.4, "asymmetry": 0.08}}}, "ground_state": {"method": "r²SCAN", "program": "our DFT code", "energy_above_hull_meV_per_atom": 5, "magnetic_order": "none"}, "notes_on_the_results": {"notes": ["At Ru, Pd, Sn1 and Sn2, a coarser mesh of k-points may change the gradient by up to a quarter, or by 0.04 × 10²¹ V/m² where it is small.", "Where the asymmetry is near 1, Vzz's sign and axis say little."]}, "run_times": {"this_property": ["Our DFT code, r²SCAN single point with electric field gradients, 2 runs (8 atoms): 20 s (960 k-points) and 32 s (2,240 k-points) on 16 vCPUs (AMD EPYC)."]}}